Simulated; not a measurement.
{"formula": "CuBe2", "space_group": "Fd-3m", "property": "orbital make-up of the electronic states", "method": {"name": "r²SCAN, with Löwdin's projections of the states", "program": "our DFT code", "known_error": "In our tests on 61 crystals, our DFT code and VASP agreed within 0.05 eV on a centre and 1 point on a share nine times in ten, but another choice of orbitals often changes a share by 10 to 60% of itself, and typically moves a centre by 0.1 eV, or by 0.3 for an early metal's d and 0.7 for a metal's p."}, "notes": ["Our DFT code projects the states on free atoms' orbitals, made orthogonal by Löwdin's method, and our own script averages over energy, so counts and shares are approximate.", "A shell's centre is the mean energy of the middle 80% of its filled states, over all its element's atoms, and its marks are the means around their 10% and 90% points. Its count includes its share of the bonds, so a formally empty shell has one too.", "Energies are from the Fermi level, and states are counted down to −12 eV. A shell may have gaps between its marks, so its centre is a mean and needn't be a level. Weight in a distant band can pull a mark far out, and the centre too.", "Densities of states are of both spins, and are converged to about 5%, except beside narrow peaks and in dips. Those at the Fermi level are averaged over about 0.1 eV, so beside a steep edge they take in its tail."], "caution": "Some of these results are doubtful; see the notes after them.", "structure": {"origin_choice": 2, "cell": {"a": 5.962}, "sites": [["Cu", "8a", 0.125, 0.125, 0.125], ["Be", "16d", 0.5, 0.5, 0.5]], "relaxed_in": "r²SCAN", "starting_structure": "a calculated one from the Materials Project"}, "values": {"filled_shells": {"Cu 3d": {"electrons_per_atom": 9.6, "centre_eV": -3.68, "lower_mark_eV": -4.9, "upper_mark_eV": -2.4}}, "states_at_the_fermi_level_per_eV_per_atom": 0.14, "mean_states_per_eV_per_atom_in_ranges_from_the_fermi_level": {"−1.5 to 0 eV": 0.27, "−0.3 to 0 eV": 0.14, "0 to 0.3 eV": 0.14, "0 to 1.5 eV": 0.13}, "shares_at_the_fermi_level_percent": {"Cu 3d": 24, "the rest": 76}, "states_at_the_fermi_level_per_eV_per_atom_of_its_element": {"Cu 3d": 0.1}}, "ground_state": {"method": "r²SCAN", "program": "our DFT code", "energy_above_hull_meV_per_atom": 0, "magnetic_order": "none"}, "notes_on_the_results": {"notes": ["Within 1.5 eV of the Fermi level the density of states, per eV and atom and averaged over about 0.1 eV, is highest (0.40) at −1.10 eV. It stays above half of that from −1.68 to −0.58 eV. Within 1.5 eV of the Fermi level it is lowest (0.11) at +0.80 eV.", "The rest of the states lies in shells that aren't named, such as most elements' outer s, or in no orbital, as between the atoms. At the Fermi level it is so large that the named shells are a poor description. Most metals' empty p shells aren't projected on, so their neighbours' counts and shares take in part of that weight."]}, "run_times": {"this_property": ["Our DFT code, r²SCAN single point with density of states (6 atoms, 10×10×10 k-mesh, 19×19×19 k-mesh for the density of states): 7 s on 4 vCPUs (AMD EPYC)."]}}